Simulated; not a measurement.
{"formula": "NbFeNiRu", "space_group": "Pmmm", "property": "magnetic ground state among collinear orders", "method": {"name": "r²SCAN", "program": "dft", "known_error": "On metals of V to Ni other than oxides and halides in our tests, it told rightly whether a magnet has a net moment or is an antiferromagnet in 82 of 96, made strong magnets' net moments 14% too large on average, and gave moments to 13 of 22 that have no magnetic order. Its competing phases and elements may have used any of our builds. Put on one zero, their energies agreed within 0.13 meV per atom in nine of ten, but about one magnetic run in fifty ended in another state."}, "notes": ["The moments are spins alone, and a site's is that within a sphere whose radius is about 0.4 of its atom's shortest bond.", "Moments that are too large can reverse the polarisation's sign, as they do in iron.", "r²SCAN puts the magnetic metals Cr, Fe and Co too low in energy beside many of their compounds, so one that has been made can seem unstable, most of all where that element is among its competing phases.", "In our tests r²SCAN made most magnetic metals' net moments too large, a few by over half. A weak moment can be several times too large, and even a large one may not be real."], "caution": "Some of these results are doubtful; see the notes after them.", "structure": {"cell": {"a": 3.628, "b": 3.763, "c": 3.912}, "sites": [["Nb", "1a", 0, 0, 0], ["Fe", "1g", 0, 0.5, 0.5], ["Ni", "1d", 0.5, 0, 0.5], ["Ru", "1f", 0.5, 0.5, 0]], "relaxed_in": "r²SCAN", "starting_structure": "a calculated one from the Alexandria database"}, "values": {"magnetic_order": "ferromagnetic", "kind_of_order_is_decided_in_this_method": true, "net_moment_μB_per_formula_unit": 2.63, "magnetisation_T": 0.57, "site_moments_μB": {"Nb": -0.33, "Fe": 2.72, "Ni": 0.19, "Ru": 0.31}, "spin_polarisation_at_fermi_level_percent": -55, "list_of_orders": [{"order": "parallel spins", "energy_meV_per_magnetic_atom": 0}, {"order": "spins opposed in none of the Fe–Fe pairs at 3.62 Å, none at 3.76 Å and half at 3.92 Å", "energy_meV_per_magnetic_atom": 17.1}, {"order": "spins opposed in none of the Fe–Fe pairs at 3.62 Å, none at 3.76 Å and all at 3.92 Å", "energy_meV_per_magnetic_atom": 56}, {"order": "spins opposed in none of the Fe–Fe pairs at 3.62 Å, all at 3.76 Å and all at 3.92 Å", "energy_meV_per_magnetic_atom": 108}, {"order": "spins opposed in all of the Fe–Fe pairs at 3.62 Å, none at 3.76 Å and all at 3.92 Å", "energy_meV_per_magnetic_atom": 123}]}, "ground_state": {"method": "r²SCAN", "program": "dft", "energy_above_hull_meV_per_atom": 70}, "notes_on_the_results": {"notes": ["By their coarse meshes of k-points, the list's energies can be several meV off.", "The polarisation is averaged over about 0.1 eV, and is negative since it favours the minority spin.", "The opposed moments on Nb are too small to count in the order's name, and over 0.5 μB they would make it ferrimagnetic.", "This is the lowest state found from 11 collinear starts. The list's distances and energies, per Fe, are from rougher runs with fewer k-points, on the structure relaxed from parallel spins. With the two compared states relaxed and with the full k-points, the best other state lies 15.8 meV per Fe higher. The best other state turns over less often than the simplest orders do, as with two layers up and two down, or unevenly, as with one spin in four. Against parallel spins, the lowest of the simplest lies at +60 meV per Fe with the full k-points. The list leaves out further states, from +142 up."]}}